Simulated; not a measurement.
{"formula": "ErS2", "space_group": "P2_1/c", "property": "elastic stiffness", "method": {"name": "r²SCAN, from the stresses under strains of about 1% with the atoms relaxed, at 0 K", "program": "our DFT code", "known_error": "In our tests of r²SCAN on semiconductors and insulators without moments, the bulk modulus was typically 6% from the measured one (167 crystals), and the shear modulus 4%, mostly too high (57)."}, "notes": ["The constants are the independent ones, in Voigt's notation, with x along a and y in the plane of a and b.", "The first three moduli are a polycrystal's, as Hill's means of Reuss's and Voigt's bounds, and they give the sound speeds and the Debye temperature. The hydrostatic bulk modulus is a single crystal's, in the limit of zero pressure. The minimum conductivity is Cahill's estimate of what vibrations alone would carry in the same solid fully disordered, at high temperature, and isn't the crystal's.", "An elastically stable crystal can still have unstable vibrations.", "With 4f held in the core, any softening from those electrons' order or their response to a strain is left out. In our tests on 19 such crystals of trivalent lanthanides, eight of them elements, the bulk modulus was typically 4% from the measured one.", "The remaining notes are on the crystal's structure and ground state.", "A real form can lie above another if it is made at high pressure or temperature. DFT can also misrank two forms, as r²SCAN puts rutile above anatase, and hcp Co above bcc.", "Er is calculated as trivalent, with its 4f electrons held in the core, so their moment and levels are left out. Its PAW file is pslibrary's, regenerated with an added f projector that was set by agreement with VASP."], "caution": "The crystal's structure or ground state is in some doubt; see the notes after the results.", "structure": {"cell": {"a": 7.81, "b": 3.86, "c": 7.78, "beta": 90.14}, "sites": [["Er", "4e", 0.2251, 0.2115, 0.3707], ["S", "4e", 0.1308, 0.7379, 0.1257], ["S", "4e", 0.4964, 0.6629, 0.3883]], "relaxed_in": "r²SCAN", "starting_structure": "a calculated one from the Materials Project"}, "values": {"bulk_modulus_GPa": 90.0, "shear_modulus_GPa": 50.8, "young_modulus_GPa": 128, "poisson_ratio": 0.26, "elastically_stable": true, "elastic_constants_GPa": {"C11": 190, "C12": 60.9, "C13": 46.9, "C22": 147, "C23": 58.3, "C33": 147, "C44": 69.0, "C55": 40.2, "C66": 45.5, "C15": -0.7, "C25": 3.7, "C35": 7.3, "C46": 2.4}, "density_g_per_cm3": 6.55, "hydrostatic_bulk_modulus_GPa": 89.3, "bulk_modulus_bounds_GPa": [89.3, 90.7], "shear_modulus_bounds_GPa": [49.5, 52.1], "universal_anisotropy_index": 0.28, "bulk_over_shear_modulus": 1.77, "young_moduli_along_x_y_z_GPa": [161, 113, 120], "linear_compressibilities_along_x_y_z_per_TPa": [2.93, 3.89, 4.38], "longitudinal_sound_speed_km_per_s": 4.91, "transverse_sound_speed_km_per_s": 2.78, "mean_sound_speed_km_per_s": 3.1, "debye_temperature_K": 342, "minimum_lattice_thermal_conductivity_W_per_m_K": 0.8}, "ground_state": {"method": "r²SCAN", "program": "our DFT code", "energy_above_hull_meV_per_atom": 29, "magnetic_order_without_4f_moments": "none"}, "notes_on_the_results": {"notes": ["The remaining notes are on the crystal's structure and ground state.", "Another structure of this formula, one from OQMD in space group C2/m, lies 21 meV per atom below the crystal.", "At its size, the gap in r²SCAN is typically 20 to 40% too narrow, by our tests, and can be under half the real one."]}, "run_times": {"this_property": ["Our DFT code, r²SCAN relaxation in a fixed cell for the elastic constants, 9 runs (12 atoms, 216 k-points): from 13 s to 29 s (both of those: 5 steps) on 16 vCPUs (AMD EPYC), summing to 3.3 min."]}}